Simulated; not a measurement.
{"formula": "Sn3Sb8", "space_group": "R-3m", "property": "orbital make-up of the electronic states", "method": {"name": "r²SCAN+rVV10, with Löwdin's projections of the states", "program": "our DFT code", "known_error": "In our tests on 61 crystals, our DFT code and VASP agreed within 0.05 eV on a centre and 1 point on a share nine times in ten, but another choice of orbitals often changes a share by 10 to 60% of itself, and typically moves a centre by 0.1 eV, or by 0.3 for an early metal's d and 0.7 for a metal's p."}, "notes": ["Our DFT code projects the states on free atoms' orbitals, made orthogonal by Löwdin's method, and our own script averages over energy, so counts and shares are approximate.", "A shell's centre is the mean energy of the middle 80% of its filled states, over all its element's atoms, and its marks are the means around their 10% and 90% points. Its count includes its share of the bonds, so a formally empty shell has one too.", "Energies are from the Fermi level, and states are counted down to −17 eV. A shell may have gaps between its marks, so its centre is a mean and needn't be a level. Weight in a distant band can pull a mark far out, and the centre too.", "Densities of states are of both spins, and are converged to about 5%, except beside narrow peaks and in dips. Those at the Fermi level are averaged over about 0.1 eV, so beside a steep edge they take in its tail.", "The rest of the states lies in shells that aren't named, such as most elements' outer s, or in no orbital, as between the atoms.", "These states are calculated without spin–orbit coupling, which would split Sb 5p and Sn 5p."], "values": {"filled_shells": {"Sn 5s": {"electrons_per_atom": 1.7, "centre_eV": -6.86, "lower_mark_eV": -10.6, "upper_mark_eV": -1.8}, "Sn 5p": {"electrons_per_atom": 2.2, "centre_eV": -3.65, "lower_mark_eV": null, "upper_mark_eV": -1.0}, "Sb 5s": {"electrons_per_atom": 1.7, "centre_eV": -9.5, "lower_mark_eV": -11.9, "upper_mark_eV": -4.3}, "Sb 5p": {"electrons_per_atom": 3.2, "centre_eV": -3.39, "lower_mark_eV": -8.0, "upper_mark_eV": -1.1}}, "states_at_the_fermi_level_per_eV_per_atom": 0.2, "mean_states_per_eV_per_atom_in_ranges_from_the_fermi_level": {"−1.5 to 0 eV": 0.4, "−0.3 to 0 eV": 0.16, "0 to 0.3 eV": 0.36, "0 to 1.5 eV": 0.51}, "shares_at_the_fermi_level_percent": {"Sb 5p": 52, "Sn 5p": 32, "Sb 5s": 8, "Sn 5s": 5, "the rest": 3}, "states_at_the_fermi_level_per_eV_per_atom_of_its_element": {"Sn 5s": 0.036, "Sn 5p": 0.23, "Sb 5s": 0.023, "Sb 5p": 0.14}}, "structure": {"cell": {"a": 4.37, "c": 59.207}, "sites": [["Sn", "3a", 0, 0, 0], ["Sn", "6c", 0, 0, 0.2763], ["Sb", "6c", 0, 0, 0.0919], ["Sb", "6c", 0, 0, 0.1795], ["Sb", "6c", 0, 0, 0.364], ["Sb", "6c", 0, 0, 0.451]], "relaxed_in": "r²SCAN+rVV10", "starting_structure": "a calculated one from the Alexandria database"}, "ground_state": {"method": "r²SCAN+rVV10", "program": "our DFT code", "energy_above_hull_meV_per_atom": 13, "magnetic_order": "none"}, "notes_on_the_results": {"notes": ["Part of Sn 5p lies far down, among the s bands, which pull its lower mark down to −9.9 eV, so that isn't given as a value.", "Within 1.5 eV of the Fermi level the density of states, per eV and atom and averaged over about 0.1 eV, is highest (0.67) at +0.65 eV. Within 1.5 eV of the Fermi level it is lowest (0.16) at −0.20 eV."]}, "run_times": {"this_property": ["Our DFT code, r²SCAN+rVV10 single point with density of states (11 atoms, 10×10×10 k-mesh, 17×17×17 k-mesh for the density of states): 86 s on 16 vCPUs (AMD EPYC)."]}}